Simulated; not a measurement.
{"formula": "SiAs4Se8", "space_group": "F-43m", "property": "refractive index and optical absorption", "method": {"name": "r²SCAN+rVV10 by independent particles, moved to HSE06's gap, without excitons, local fields, phonons or spin–orbit coupling", "program": "dft", "known_error": "In our tests on 54 crystals with direct gaps over 1.2 eV, it missed the refractive index measured below the gap by 3% on average, while Abbe numbers were about a quarter too high, and absorption near the edge was often only half the measured."}, "notes": ["The onsets share the error of HSE06's gap. In our tests on 150 semiconductors to which it gave 1 to 4 eV, HSE06 missed the measured gap by 0.3 eV on average, and was up to about 1 eV too narrow in ionic ones."], "caution": "Some of these results are doubtful; see the notes after them.", "values": {"refractive_index_at_long_wavelengths": 3.71, "electronic_permittivity": 13.8, "refractive_index_at_589_nm": 4.87, "abbe_number": null, "onset_of_direct_absorption_at_1_per_μm_eV": 1.76, "onset_above_band_gap_eV": 0.73, "onset_of_direct_absorption_at_10_per_μm_eV": 1.98, "direct_absorption_at_589_nm_per_μm": 20, "efficiency_of_an_ideal_solar_cell_0.5_μm_thick_by_direct_absorption_percent": 13.7}, "structure": {"cell": {"a": 10.911}, "sites": [["Si", "4a", 0, 0, 0], ["As", "16e", 0.3853, 0.3853, 0.3853], ["Se", "16e", 0.1207, 0.1207, 0.1207], ["Se", "16e", 0.6193, 0.6193, 0.6193]], "relaxed_in": "r²SCAN+rVV10", "starting_structure": "a calculated one from the Open Quantum Materials Database"}, "ground_state": {"method": "r²SCAN+rVV10", "program": "dft", "energy_above_hull_meV_per_atom": 49, "magnetic_order": "none"}, "notes_on_the_results": {"notes": ["Every transition is moved up by 0.35 eV, which makes the least direct gap 1.75 eV, as in HSE06. The band gap in HSE06 is 1.03 eV, and without phonons nothing is absorbed between the two.", "The transition across r²SCAN+rVV10's least direct gap, at L, is allowed: its Kane energy 2|p|²/m is 1.7 eV, as a mean over polarisations.", "Up to 9 eV, the mean ε₂, smoothed, has peaks of 29 at 3.2 eV and 30 at 3.6 eV.", "Light of 589 nm lies above the direct gap, so the index there is the real part of a complex one, which we haven't tested and which can change fast with the wavelength. The index rises by 0.0163 from 656 to 486 nm, for an Abbe number of 237.3, which doesn't count, since the crystal absorbs at or near those wavelengths.", "Sunlight (AM1.5G) offers 46.6 mA/cm² above the band gap of 1.03 eV, of which a film 500 nm thick on a mirror, with no reflection at its front, absorbs 20.7. With only the radiative loss of a perfect absorber with that gap, a film's efficiency would be 13.7%. That counts only direct absorption. With so indirect a gap a real film also absorbs with a phonon's help, as silicon does, and could be far more efficient.", "The remaining notes are on the crystal's structure and ground state.", "At its size, the gap in r²SCAN+rVV10 is typically 20 to 40% too narrow, by our tests, and can be under half the real one."]}, "run_times": {"this_property": ["HSE06 single point (13 atoms, 4×4×4 k-mesh): 64 s on 16 vCPUs (AMD EPYC).", "r²SCAN+rVV10 single point with independent-particle optics, 2 runs (13 atoms, 5×5×5 k-mesh): 15 s (1 k-point for the optics, 20 empty bands) and 7.0 min (60 empty bands) on 4 vCPUs.", "Together these used 46 vCPU-minutes."]}}